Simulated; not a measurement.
{"formula": "W2MoSe6", "space_group": "P-6m2", "property": "band gap under pressure", "method": {"name": "r²SCAN+rVV10, from cells of slightly less and more volume with the shape and atoms relaxed, at 0 K", "program": "dft", "known_error": "In our tests of r²SCAN on nine mostly stiff crystals without moments, the gap's dE/d ln V was on average 1.0 eV from the measured one and its dE/dP 7 meV per GPa, though a soft crystal's error per GPa can be many times that."}, "notes": ["Its molecules, chains or layers are only weakly bound to one another, so the modulus, and any slope per GPa, is rough.", "The slopes leave out spin–orbit coupling, which can change them.", "The remaining notes are on the crystal's structure and ground state.", "The gap in r²SCAN+rVV10 is typically 20 to 30% too narrow, by our tests."], "caution": "Some of these results are doubtful; see the notes after them.", "values": {"gap_slope_with_pressure_meV_per_GPa": null, "gap_slope_with_log_volume_eV": null, "least_direct_gap_slope_with_log_volume_eV": -0.98, "hydrostatic_bulk_modulus_GPa": 34.8}, "structure": {"cell": {"a": 3.301, "c": 20.302}, "sites": [["W", "2g", 0, 0, 0.3232], ["Mo", "1c", "1/3", "2/3", 0], ["Se", "2g", 0, 0, 0.0817], ["Se", "2h", "1/3", "2/3", 0.2412], ["Se", "2h", "1/3", "2/3", 0.4052]], "relaxed_in": "r²SCAN+rVV10", "starting_structure": "a calculated one from the Alexandria database"}, "ground_state": {"method": "r²SCAN+rVV10", "program": "dft", "energy_above_hull_meV_per_atom": 11, "band_gap_eV": 1.13, "band_gap_with_spin_orbit_eV": 1.05, "magnetic_order": "none"}, "notes_on_the_results": {"notes": ["With 2% less and more volume (steps of 0.02 in ln V), and the shape and atoms relaxed, the pressure changes by +0.80 and −0.59 GPa, which is a bulk modulus of 34.8 GPa. Each 1% of volume changes a by 0.11% and c by 0.77%.", "The r²SCAN+rVV10 gap changes by −67 meV when squeezed and by +41 meV when stretched. Those make no single slope, as the bottom of the conduction bands moves to another k-point when stretched. The squeezed side alone gives a dE/d ln V of 3.35 eV and the stretched side 2.04, and neither counts as a result.", "The least direct gap changes by +19 meV when squeezed and by −20 meV when stretched, so its dE/d ln V is −0.98 eV and its dE/dP is 28.1 meV per GPa.", "A small strain leads to a lower energy, so the structure may be unstable, and these results are for it with its symmetry kept.", "A slope of under 1 eV in the volume is within the method's error, so even its sign is unsure.", "The remaining notes are on the crystal's structure and ground state.", "The crystal lies 11 meV per atom above another structure of this formula, one from our own calculations in space group Cmcm."]}, "run_times": {"this_property": ["r²SCAN+rVV10 relaxation in a fixed cell, 5 runs (9 atoms, 242 k-points): from 11 s (1 step) to 24 s (5 steps) on 16 vCPUs (AMD EPYC), summing to 97 s.", "r²SCAN+rVV10 single point with band energies, 3 runs (9 atoms, 98 k-points, bands at 32 k-points): 18 to 19 s each on 4 vCPUs (AMD EPYC), summing to 55 s.", "Together these used 30 vCPU-minutes."]}}